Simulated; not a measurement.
{"formula": "HgZn2Se3", "space_group": "Cc", "property": "point defect", "of": {"defect": "Se on Zn's site", "site": ["Zn", "4a", 0.0025, 0.417, 0.0037]}, "method": {"name": "r²SCAN+rVV10 supercell at one k-point, searched from several starting structures in PBEsol, corrected for its size, and set against HSE06's band edges", "program": "VASP 6.6.1, with our DFT code for the band edges and the permittivity, and pydefect 0.10.1 for the correction", "known_error": "This sort of defect wasn't checked systematically, but donors' levels deeper than 0.1 eV were 0.4 eV from measured ones on average, and anion vacancies' 0.6 eV; formation energies were 0.5 eV off for Schottky and Frenkel pairs, nearly all in halides, and a like calculation of neutral oxygen vacancies was 0.8 eV off."}, "notes": ["Charges from +4 to −2 were calculated, in a supercell of 48 atoms whose images lie 10.8 Å apart. There, at one mean-value k-point, away from Γ, VASP relaxed 28 defect structures with PBEsol, and then, with r²SCAN+rVV10, the best at each charge that the defect held. A relaxation stops, often at its first step in the second functional, once it is predicted to gain under 4 meV more in the first or 8 meV in the second, and that gain is counted. One that runs out of steps may have up to 50 meV left. The size correction (after Kumagai and Oba) uses a static permittivity of 12.6 to 13.4 by axis. Of two sites it is on the one that is lowest at a charge of +4, by 0.04 eV in PBEsol. Its other charges were started only there, and on another site its levels may differ.", "The remaining notes are on the crystal's structure and ground state.", "Without spin–orbit coupling, a narrow gap in r²SCAN+rVV10 of a compound of Sb, Te, Hg or Tl can be too wide as well as too narrow.", "With spin–orbit coupling a gap in r²SCAN+rVV10 is usually too narrow, so it needn't be nearer the real one than the gap without."], "caution": "Some of these results are doubtful; see the notes after them.", "values": {"host_band_gap_eV": 1.44, "stable_charges": [2, 1, 0, -2], "transition_levels": [{"charges": "+2/+1", "above_valence_band_eV": 0.18, "below_conduction_band_eV": 1.25}, {"charges": "+1/0", "above_valence_band_eV": 0.54, "below_conduction_band_eV": 0.9}, {"charges": "0/-2", "above_valence_band_eV": 1.32, "below_conduction_band_eV": 0.11}], "formation_energy_with_fermi_level_at_valence_band_top_eV": {"+2": 1.0, "+1": 1.18, "0": 1.72, "-1": 3.2, "-2": 4.36}, "formation_energy_with_fermi_level_in_mid_gap_eV": 1.72, "growth_for_these_energies": {"favours_the_defect": "most", "chemical_potentials_from_elements_at_0_K_eV": {"Se": 0.0, "Zn": -1.66}, "in_equilibrium_with": ["the phases into which the crystal would decompose, in its place", "elemental Se", "solid ZnSe from the Materials Project"]}, "opposite_growth": {"chemical_potentials_from_elements_at_0_K_eV": {"Se": -0.51, "Zn": -1.15}, "in_equilibrium_with": ["the phases into which the crystal would decompose, in its place", "elemental Hg", "solid HgSe from the Materials Project", "solid ZnSe from the Materials Project"], "adds_to_formation_energy_eV": 1.01}, "unpaired_electrons": {"+2": 0, "+1": 1, "0": 0, "-2": 0}, "capture_of_a_carrier": {"charge_before": 1, "captures": "electron", "zero_phonon_line_eV": 0.9, "relaxation_energy_eV": 0.4, "mean_phonon_energy_meV": 20, "huang_rhys_factor": 20.1, "classical_barrier_to_nonradiative_capture_eV": 0.16, "emission_peak_if_radiative_eV": 0.5, "emission_width_at_300_K_eV": 0.35}}, "structure": {"cell": {"a": 7.094, "b": 12.335, "c": 7.073, "beta": 109.09}, "sites": [["Hg", "4a", 0, 0.0873, 0], ["Zn", "4a", 0.0025, 0.417, 0.0037], ["Zn", "4a", 0.0034, 0.2545, 0.5056], ["Se", "4a", 0.1055, 0.4184, 0.3698], ["Se", "4a", 0.1379, 0.2629, 0.8726], ["Se", "4a", 0.1405, 0.0947, 0.3961]], "relaxed_in": "r²SCAN+rVV10", "starting_structure": "a calculated one from the Alexandria database"}, "ground_state": {"method": "r²SCAN+rVV10", "program": "our DFT code", "energy_above_hull_meV_per_atom": 15, "magnetic_order": "none"}, "notes_on_the_results": {"notes": ["Aligned by the mean electrostatic potential, HSE06's valence-band top lies 0.29 eV below r²SCAN+rVV10's, and its conduction-band bottom 0.28 eV above r²SCAN+rVV10's, whose gap is 0.87 eV with the supercell's settings. These values leave out spin–orbit coupling, which narrows the ground state's gap by 0.11 eV. Unless it is said below, a deep level stays put while those edges move, so its depth changes by that edge's shift.", "The level (0/−2) takes more than one electron at once (negative U), and there the charge −1 lies 0.17 eV higher.", "At a charge of +2, it has 4 Se at 2.48 to 2.68 Å, where Zn had 4 Se at 2.44 Å. At a charge of +1, with one unpaired electron and 77% of the atoms' spin on two Se, it has 3 Se at 2.46 to 2.64 Å, where Zn had 4 Se at 2.44 Å (of which 1 Se is now 3.03 Å away), and lies 0.6 Å off the site. At a charge of 0, it has 3 Se at 2.46 to 2.66 Å, where Zn had 4 Se at 2.44 Å (of which 1 Se is now 3.31 Å away), and lies 0.9 Å off the site. At a charge of −2, it has 1 Se at 2.41 Å and 2 Zn at 2.43 to 2.45 Å, where Zn had 4 Se at 2.44 Å (of which 3 Se are now 3.07 to 3.67 Å away), and lies 2.0 Å off the site, and one Se atom has moved 1.6 Å away from the defect's site.", "These energies put the crystal 15 meV per atom above its competing phases of other formulas, which is within the functional's error, so it is taken as level with them, which narrows the chemical potentials' range or fixes them.", "At a charge of +1 the defect can capture an electron from the conduction-band bottom, which frees 0.90 eV. The atoms then move, by 4.5 amu^½ Å in mass-weighted distance, and give 0.40 eV to phonons, so the emission peaks at 0.50 eV. Of that relaxation, 0.09 eV is the correction for the cell's size, mostly for the ions' polarisation beyond it. The motion and its forces are only those within the cell. By the forces that set off that motion, the phonons' mean energy is 20 meV, and so the Huang–Rhys factor is 20. That makes the band 0.21 eV wide at half its height in the cold, and 0.35 eV at 300 K. The two states' parabolas cross 0.16 eV up, which is the classical barrier to capture without light. Any error in HSE06's gap passes into these energies. Stiff modes rule the phonons' mean energy, so the Huang–Rhys factor is a lower bound. In our tests in GaN, this method's emission peaks were 0.15 to 0.9 eV too low.", "That near the valence-band top, and at so high a charge, (+2/+1) may not lie in the gap at all, given the error of the correction for the cell's size. That near the conduction-band bottom, and at so high a charge, (0/−2) may not lie in the gap at all, given the error of the correction for the cell's size.", "The level (+2/+1) lies inside r²SCAN's own valence band, and would leave the gap if it moved with that edge to HSE06's. The level (0/−2) lies inside r²SCAN's own conduction band, and would leave the gap if it moved with that edge to HSE06's. At a charge of −2 it has moved so far that it is really an interstitial beside a vacancy. Only the nearest neighbours are listed, so longer bonds may be left out."]}, "run_times": {"this_property": ["Our DFT code, r²SCAN single point, 2 runs (12 atoms): 14 s (36 k-points) and 34 s (135 k-points) on 4 vCPUs (AMD EPYC).", "Our DFT code, r²SCAN single point with band energies (12 atoms, 100 k-points, bands at 150 k-points): 22 s on 16 vCPUs (AMD EPYC).", "Our DFT code, r²SCAN single point with band energies, 2 runs (12 atoms): 22 s (4×4×4 k-mesh, bands at 4 k-points) and 26 s (100 k-points, bands at 5 k-points) on 4 vCPUs (AMD EPYC).", "Our DFT code, HSE06 single point (12 atoms, 4×4×4 k-mesh): 2.6 min on 16 vCPUs (AMD EPYC).", "Our DFT code, r²SCAN DFPT Γ-point phonons, permittivity and Born charges with their ground state (12 atoms, 100 k-points, further k-points of its own for the field's response): 3.1 min on 16 vCPUs (AMD EPYC).", "pydefect, finite-size charge corrections, 27 runs: 2 to 3 s each on 4 vCPUs, summing to 66 s.", "Its runs, timed or not, include those on the perfect crystal, and any on an element, but not those behind its hull of competing phases."]}}